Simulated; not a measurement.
{"formula": "AlAs", "space_group": "F-43m", "property": "a dopant's or impurity's charge states, levels and formation energy", "of": {"defect": "interstitial Au"}, "series": ["Guests between the atoms in AlAs (F-43m)", "Au between the atoms in different crystals"], "results": {"r²SCAN": {"method": {"name": "r²SCAN supercell at one k-point, searched from several starting structures in PBEsol, corrected for its size, and set against HSE06's band edges, with the energies of the states that are stable or nearly so from a larger supercell of 128 atoms", "program": "VASP 6.6.1 for the supercells and the alignment of the band edges, and our DFT code for the host's permittivities, gap in HSE06 and competing phases, with our own scripts for the search, the relaxations and the size correction", "known_error": "As it's run here, against 10 measured levels of interstitials (all in Si or Ge), this method was 0.08 eV off on average, or 7% of the gap (18% at worst), where guessing mid-gap is 27% off. Any that it didn't find in the gap (2) count as at its edge. That passed our mark. As it's run here, against 33 measured levels of 4d and 5d metals on a site (21 in Si or Ge), this method was 0.18 eV off on average, or 14% of the gap (35% at worst), and mostly too high, where guessing mid-gap is 26% off. Any that it didn't find in the gap (5) count as at its edge. That passed our mark. The tests of the method as it's run here weren't blind: the calculation, and our rules for which values count, were refined after results on those cases had been seen, though nothing was fitted to them. Formation energies were checked only for 8 interstitial 3d metals in Si, and were 0.43 eV (16%) from measured ones on average, and mostly too low.", "formation_energies": "They are VASP's, all raised by 0.02 eV, which is our DFT code's difference from it on single points at a charge of +1, each with its own elements. That is because VASP's PAW files here are lighter."}, "values": {"host_band_gap_in_HSE06_eV": 2.09, "stable_charges": null, "transition_levels": [{"charges": "+1/0", "above_valence_band_eV": null, "below_conduction_band_eV": null}, {"charges": "0/-1", "above_valence_band_eV": null, "below_conduction_band_eV": null}], "formation_energy_with_fermi_level_at_valence_band_top_eV": {"+2": 1.52, "+1": 1.12, "0": null, "-1": 4.33}, "formation_energy_with_fermi_level_in_mid_gap_eV": null, "growth_for_these_energies": {"favours_the_defect": "most", "chemical_potentials_from_elements_at_0_K_eV": {"Au": 0.0}, "in_equilibrium_with": ["elemental Au"]}, "unpaired_electrons": {"+1": 0, "0": 1, "-1": 0}}, "bader_charges": {"method": "Bader's partition of r²SCAN's density in our DFT code, on VASP's structures and spins, in units of e. They are usually much smaller than formal charges.", "by_the_cell's_charge": {"+1": {"guest": -0.88, "nearest_neighbours": [{"element": "Al", "count": 3, "mean_charge": 2.11, "in_the_perfect_crystal": 2.11}, {"element": "As", "count": 3, "mean_charge": -1.65, "in_the_perfect_crystal": -2.11}]}, "−1": {"guest": -1.34, "nearest_neighbours": [{"element": "Al", "count": 4, "mean_charge": 2.12, "in_the_perfect_crystal": 2.11}, {"element": "As", "count": 6, "mean_charge": -1.99, "in_the_perfect_crystal": -2.11}]}}}, "second_code": {"method": "Our DFT code repeated the stable states in r²SCAN as single points on VASP's structures and spins, with its own PAW files and its own energies of the elements. It then searched each for a lower electronic state, with the spin free and the atoms held. The structures, the band edges, any change in a larger supercell and any hydrogen-like estimate are taken from the first calculation, so those aren't checked. For a localised carrier only the closed shell at its structure was repeated, since its energy is taken from that.", "search_by_charge": {"+1": "It found no state more than 0.05 eV lower.", "−1": "It found no state more than 0.05 eV lower."}}}, "HSE06": {"method": {"name": "HSE06 supercell at one k-point, with the atoms relaxed from where r²SCAN left them after a search in PBEsol, and corrected for its size, with r²SCAN's changes of energy in a larger supercell of 128 atoms", "program": "Our DFT code, after the semilocal runs in VASP 6.6.1, with our own scripts for the search, the relaxations and the size correction", "known_error": "As it's run here, against 9 measured levels of interstitials (all in Si or Ge), this method was 0.13 eV off on average, or 12% of the gap (28% at worst), where guessing mid-gap is 26% off. Any that it didn't find in the gap (2) count as at its edge. That missed our pass mark, since it lacked over a fifth of the levels. It gave no value for 1 more. As it's run here, against 33 measured levels of 4d and 5d metals on a site (21 in Si or Ge), this method was 0.12 eV off on average, or 10% of the gap (32% at worst), and mostly too high, where guessing mid-gap is 26% off. Any that it didn't find in the gap (6) count as at its edge. That passed our mark. The tests of the method as it's run here weren't blind: the calculation, and our rules for which values count, were refined after results on those cases had been seen, though nothing was fitted to them."}, "values": {"host_band_gap_eV": 2.09, "stable_charges": [1, 0, -1], "transition_levels": [{"charges": "+1/0", "above_valence_band_eV": 1.64, "below_conduction_band_eV": 0.45}, {"charges": "0/-1", "above_valence_band_eV": 1.74, "below_conduction_band_eV": 0.35}], "capture_of_a_carrier": {"charge_before": 0, "captures": "hole", "zero_phonon_line_eV": 1.64, "relaxation_energy_eV": 0.36, "mean_phonon_energy_meV": 27, "huang_rhys_factor": null, "classical_barrier_to_nonradiative_capture_eV": 1.15, "emission_peak_if_radiative_eV": 1.28, "emission_width_at_300_K_eV": 0.33}}}, "DD-RSH-CAM": {"method": {"name": "DD-RSH-CAM supercell at one k-point, with the atoms relaxed from where r²SCAN left them after a search in PBEsol, and corrected for its size, with r²SCAN's changes of energy in a larger supercell of 128 atoms", "program": "Our DFT code, after the semilocal runs in VASP 6.6.1, with our own scripts for the search, the relaxations and the size correction", "known_error": "As it's run here, against 9 measured levels of interstitials (all in Si or Ge), this method was 0.23 eV off on average, or 20% of the gap (54% at worst), and mostly too high, where guessing mid-gap is 26% off. Any that it didn't find in the gap (2) count as at its edge. That missed our pass mark, since it lacked over a fifth of the levels. It gave no value for 1 more. As it's run here, against 31 measured levels of 4d and 5d metals on a site (21 in Si or Ge), this method was 0.17 eV off on average, or 13% of the gap (32% at worst), and mostly too high, where guessing mid-gap is 25% off. Any that it didn't find in the gap (6) count as at its edge. That passed our mark. It gave no value for 2 more. The tests of the method as it's run here weren't blind: the calculation, and our rules for which values count, were refined after results on those cases had been seen, though nothing was fitted to them."}, "values": {"host_band_gap_eV": 2.23, "stable_charges": [1, 0, -1], "transition_levels": [{"charges": "+1/0", "above_valence_band_eV": 1.72, "below_conduction_band_eV": 0.51}, {"charges": "0/-1", "above_valence_band_eV": 1.83, "below_conduction_band_eV": 0.4}], "capture_of_a_carrier": {"charge_before": 0, "captures": "hole", "zero_phonon_line_eV": 1.72, "relaxation_energy_eV": 0.32, "mean_phonon_energy_meV": 29, "huang_rhys_factor": null, "classical_barrier_to_nonradiative_capture_eV": 1.51, "emission_peak_if_radiative_eV": 1.4, "emission_width_at_300_K_eV": 0.32}}}}, "agreement": "The functionals HSE06 and DD-RSH-CAM agree that this defect can turn positive (a donor level) or negative (an acceptor level), and that it is stable at a charge of +1, 0 and −1. A level counts here however deep it is, and needn't dope the crystal. The defect has no settled list of charges in r²SCAN. Of the levels that can be compared, (+1/0) differs most: HSE06 and DD-RSH-CAM put it 78% and 77% of the way up their gaps, and differ by 1% of the gap. Levels that aren't settled in r²SCAN are left out of this comparison, and may differ more. These results aren't independent: the hybrids start from r²SCAN's structures and spins, or from each other's, and try no other charge, and r²SCAN takes HSE06's band edges.", "formation_energy_from_the_elements_in_mid_gap": {"about": "The guest comes from its element at 0 K, and any atom that it replaces returns to its own, so no compound limits their chemical potentials. The Fermi level is in the middle of HSE06's gap, and each method has its own lowest charge there. The elements have r²SCAN's structures and magnetic orders in each method, but for weak moments and moves worth under 0.05 eV, and any change that r²SCAN found in a larger supercell is added in each. Unless it's noted otherwise, the r²SCAN and rev-vdW-DF2 values are VASP's, shifted by our DFT code's difference from it on single points in r²SCAN. The HSE06 value comes from the same code and supercells as its levels, with no dispersion forces. The rev-vdW-DF2 value comes from single points in VASP on r²SCAN's structures and spins, at each charge within 0.5 eV of the lowest in r²SCAN. HSE06's and rev-vdW-DF2's formation energies haven't been checked against measurements.", "r²SCAN": {"no_value": "It isn't settled in this method."}, "HSE06": {"program": "our DFT code", "charge": 1, "energy_eV": 2.11, "by_charge_with_fermi_level_at_valence_band_top_eV": {"+1": 1.07, "0": 2.71, "−1": 4.44}}, "rev-vdW-DF2": {"no_value": "It isn't settled in this method."}}, "explaining_quantities": {"about": "These are for the first supercell, and the charges that came out stable, except those whose energy is only an estimate. Each functional relaxes from the last one's structure, and stops once it's predicted to gain under 8 meV more (16 in r²SCAN, after its first step), so distances may be a few hundredths of an Å off its own minimum, or still the last one's. One k-point can split bonds that should be equal, by as much as 6% for a soft centre in a narrow gap, and so a splitting of that size doesn't show a real distortion. A guest's move off its site may be false too. Orbitals are Kohn–Sham ones at the supercell's one k-point, which misses the band edges, and count from that functional's own valence-band top with no correction for the cell's charge, so they aren't transition levels. The nearest atoms needn't all be bonded.", "host_band_edges_on_r²SCAN's_structure_with_the_mean_potentials_aligned": {"r²SCAN": {"valence_band_top_eV": 0.0, "conduction_band_bottom_eV": 1.81}, "HSE06": {"valence_band_top_eV": -0.24, "conduction_band_bottom_eV": 1.85}}, "host_static_permittivity_in_r²SCAN_principal_values": [10.2, 10.2, 10.2], "r²SCAN": {"moments_and_shares": "within VASP's atomic spheres", "by_charge": {"+1": {"is_settled": false, "nearest_atoms_Å": {"Al": [2.5, 2.54, 2.56], "As": [2.54, 2.54, 2.54]}, "largest_move_of_a_host_atom_Å": 0.22, "the_cell's_moment_μB": 0, "highest_filled_orbital": {"eV": -0.09, "percent_on_the_guest": 4}, "lowest_empty_orbital": {"eV": 1.88, "percent_on_the_guest": 29}}, "0": {"is_settled": false, "nearest_atoms_Å": {"Al": [2.47, 2.49, 2.49, 2.79], "As": [2.68, 2.68, 2.71]}, "largest_move_of_a_host_atom_Å": 0.24, "percent_of_the_trapped_carrier_on_the_guest": 37}, "-1": {"is_settled": false, "nearest_atoms_Å": {"Al": [2.47, 2.48, 2.48, 2.48], "As": [2.93, 2.94, 2.95, 2.98, 2.99, 2.99]}, "largest_move_of_a_host_atom_Å": 0.13, "the_cell's_moment_μB": 0, "highest_filled_orbital": {"eV": 1.26, "percent_on_the_guest": 39}, "lowest_empty_orbital": {"eV": 2.36, "percent_on_the_guest": 3}}}}, "HSE06": {"moments_and_shares": "Hirshfeld's and Voronoi's, in our DFT code", "by_charge": {"+1": {"nearest_atoms_Å": {"Al": [2.5, 2.55, 2.57], "As": [2.53, 2.54, 2.54]}, "largest_move_of_a_host_atom_Å": 0.22, "the_cell's_moment_μB": 0, "highest_filled_orbital": {"eV": -0.13, "percent_on_the_guest": 2}, "lowest_empty_orbital": {"eV": 2.32, "percent_on_the_guest": 13}}, "0": {"nearest_atoms_Å": {"Al": [2.48, 2.5, 2.5, 2.83], "As": [2.66, 2.66, 2.69]}, "largest_move_of_a_host_atom_Å": 0.21, "the_cell's_moment_μB": 1, "moment_on_the_guest_μB": 0.21, "highest_filled_orbital": {"eV": 1.44, "percent_on_the_guest": 20}, "lowest_empty_orbital": {"eV": 2.0, "percent_on_the_guest": 19}}, "-1": {"nearest_atoms_Å": {"Al": [2.48, 2.49, 2.49, 2.49], "As": [2.91, 2.93, 2.94, 2.98, 2.98, 2.99]}, "largest_move_of_a_host_atom_Å": 0.12, "the_cell's_moment_μB": 0, "highest_filled_orbital": {"eV": 1.46, "percent_on_the_guest": 20}, "lowest_empty_orbital": {"eV": 2.67, "percent_on_the_guest": 1}}}}, "DD-RSH-CAM": {"moments_and_shares": "Hirshfeld's and Voronoi's, in our DFT code", "by_charge": {"+1": {"nearest_atoms_Å": {"Al": [2.51, 2.56, 2.58], "As": [2.54, 2.54, 2.54]}, "largest_move_of_a_host_atom_Å": 0.22, "the_cell's_moment_μB": 0, "highest_filled_orbital": {"eV": -0.14, "percent_on_the_guest": 2}, "lowest_empty_orbital": {"eV": 2.5, "percent_on_the_guest": 12}}, "0": {"nearest_atoms_Å": {"Al": [2.49, 2.5, 2.5, 2.82], "As": [2.66, 2.66, 2.69]}, "largest_move_of_a_host_atom_Å": 0.2, "the_cell's_moment_μB": 1, "moment_on_the_guest_μB": 0.21, "highest_filled_orbital": {"eV": 1.47, "percent_on_the_guest": 20}, "lowest_empty_orbital": {"eV": 2.2, "percent_on_the_guest": 18}}, "-1": {"nearest_atoms_Å": {"Al": [2.49, 2.5, 2.5, 2.5], "As": [2.9, 2.92, 2.93, 2.97, 2.97, 2.99]}, "largest_move_of_a_host_atom_Å": 0.11, "the_cell's_moment_μB": 0, "highest_filled_orbital": {"eV": 1.51, "percent_on_the_guest": 19}, "lowest_empty_orbital": {"eV": 2.81, "percent_on_the_guest": 1}}}}}, "structure": {"host": {"relaxed_in": "r²SCAN", "relaxed_by": "our DFT code", "cell": {"a": 5.679}, "sites": [["Al", "4a", 0, 0, 0], ["As", "4c", 0.25, 0.25, 0.25]], "starting_structure": "a measured one from the Crystallography Open Database"}, "defect_in_r²SCAN": {"supercell_vectors_Å": [[-8.518, 0.0, 8.518], [0.0, 8.518, 8.518], [-8.518, 8.518, 0.0]], "the_16_nearest_atoms_from_the_guest_by_charge_Å": {"+1, not settled": [["Al", -0.72, -2.28, 0.71], ["As", 0.78, 2.27, -0.82], ["Al", 2.31, 0.75, 0.73], ["As", -2.27, -0.74, -0.87], ["As", 0.85, -0.76, 2.27], ["Al", -0.74, 0.76, -2.33], ["As", -2.03, 2.05, 2.02], ["Al", 2.12, -2.09, -2.13], ["Al", -0.65, 0.69, 3.55], ["Al", -3.56, 0.7, 0.64], ["Al", -0.67, 3.58, 0.66], ["As", 0.74, -3.59, -0.75], ["As", 3.61, -0.71, -0.74], ["As", 0.73, -0.7, -3.62], ["As", -2.14, -3.58, 2.13], ["As", 3.62, 2.18, 2.15]], "0, not settled": [["Al", -1.15, -1.86, 1.15], ["Al", 1.88, 1.17, 1.13], ["Al", -1.14, 1.18, -1.88], ["As", 0.39, -0.34, 2.63], ["As", -2.63, -0.33, -0.39], ["As", 0.37, 2.66, -0.38], ["Al", 1.62, -1.58, -1.63], ["As", 0.31, -3.22, -0.31], ["As", 3.26, -0.27, -0.31], ["As", 0.31, -0.27, -3.27], ["Al", -1.07, 1.11, 3.93], ["Al", -3.94, 1.11, 1.07], ["Al", -1.08, 3.97, 1.07], ["As", -2.47, 2.51, 2.47], ["Al", -3.94, -1.79, -1.82], ["Al", 1.82, -1.79, 3.94]], "-1, not settled": [["Al", -1.42, -1.42, 1.43], ["Al", -1.4, 1.45, -1.45], ["Al", 1.45, -1.4, -1.44], ["Al", 1.45, 1.44, 1.4], ["As", 0.02, -2.93, -0.01], ["As", -2.94, 0.02, -0.01], ["As", 0.01, 0.02, 2.95], ["As", 0.04, 0.03, -2.98], ["As", 2.99, 0.03, -0.03], ["As", 0.03, 2.99, -0.02], ["Al", -4.26, -1.4, -1.44], ["Al", -1.4, -4.26, -1.44], ["Al", 1.45, -4.26, 1.41], ["Al", 1.45, -1.4, 4.27], ["Al", -4.27, 1.45, 1.41], ["Al", -1.4, 1.45, 4.28]]}}}, "notes": {"on all the methods": ["Charges from +3 to −1 were calculated, in a supercell of 54 atoms whose images lie 12.0 Å apart. There, at one mean-value k-point, away from Γ, VASP relaxed 122 defect structures with PBEsol, and then, with r²SCAN, the best at each charge that the defect held. A relaxation stops, often at its first step in the second functional, once it is predicted to gain under 4 meV more in the first or 8 meV in the second (16 after its first step), and that gain is counted. One that runs out of steps may have up to 50 meV left. The size correction (after Kumagai and Oba) uses a static permittivity of 10.3. Of the structures in PBEsol, 96 began from random places, at charges of +2, +1, 0 and −1, and ten of these came to no usable end. An earlier best structure at each such charge was also relaxed further in PBEsol, towards a tolerance of 0.2 meV. Where PBEsol left other forms near the best there, the lowest few were relaxed in r²SCAN too. Last, six in PBEsol began from the best structure of a nearby charge. That stage found no clearly lower state that is counted. Since the first supercell's size can decide between close structures, three more of them, at charges of +1 and −1, were relaxed in r²SCAN in a larger one too. No clearly lower state came of that.", "Only its likeliest places and some random ones were calculated, so a lower one may have been missed.", "A guest that takes a host atom's site, and leaves that atom between the others, can count as this defect too, but the search often misses such forms. The values aren't compared with those of the two as separate defects, which may cost less.", "Only the nearest neighbours are listed, so longer bonds may be left out.", "Every value leaves out spin–orbit coupling, which in r²SCAN narrows the host's gap by 0.09 eV (5%). It is strong in the 5d shell of Au, so any level or spin that involves that shell is less sure.", "The host was relaxed with its symmetry kept. On a coarser k-mesh that both codes took, VASP's gap with the supercell's PAW files differs from our DFT code's in HSE06 by +0.011 eV (+0.5%), and in DD-RSH-CAM by +0.055 eV (+2.5%). The conduction-band bottom is set by our DFT code's gap, so depths below it from VASP's cells would change by as much against VASP's own.", "DD-RSH-CAM's share of exact exchange comes from the electronic permittivity in r²SCAN, and wasn't made self-consistent. Fitted to the screening in the random-phase approximation on r²SCAN's bands, its inverse range is 1.19 Å⁻¹.", "The search can still miss a lower structure. In 91 settled defects of a random sample, twelve further random starting structures at each charge that they held lowered the least energy at some Fermi level by over 0.1 eV in 11, in r²SCAN's first supercell. The median of those falls was 0.4 eV (17% of the gap), and the largest 1.9 eV. Counting unstable charges too, 27 of 424 states fell by over 0.1 eV. This record's search had one more round than was tested there, and how often that still misses a structure wasn't measured.", "To scale any error here, 0.1 eV is 4.8% of this crystal's gap in HSE06. The tests and other runs of ours that the methods' notes cite mostly used earlier builds of the programs."], "on r²SCAN": ["Aligned by the mean electrostatic potential, HSE06's valence-band top lies 0.24 eV below r²SCAN's, and its conduction-band bottom 0.05 eV above r²SCAN's, whose gap is 1.81 eV with the supercell's settings. Unless it is said below, a deep level stays put while those edges move, so its depth changes by that edge's shift.", "With r²SCAN, VASP also relaxed the states that are stable or nearly so in a larger supercell, of 128 atoms whose images lie 16.1 Å apart, and corrected them likewise. That changed their energies by +0.06 eV at +1, −0.02 eV at 0, 0.00 eV at 0 with the electron trapped and −0.13 eV at −1. The results include those changes, while the structures and the relaxation that follows a capture are the first cell's. Any other charge takes the change of the nearest one that was repeated without a trapped carrier. Counting from the valence-band top, the first cell alone gave (+1/0) at 1.43 eV; (0/−1) unsettled at 1.97 eV. Not all of that is settled.", "The charges' crossing (+1/−1) lies 1.60 eV above the valence-band top.", "At a charge of +1, it has 3 Al at 2.50 to 2.56 Å and 3 As at 2.54 Å. At a charge of −1, it has 4 Al at 2.48 Å and 6 As at 2.93 to 2.99 Å. At a charge of 0 the defect has the localised electron. 37% of its orbital is on one Au, with 21% in all on three As nearby. The Au's 3 bonds to Al, of 2.50 to 2.56 Å, shorten by between 0.02 and 0.07 Å. The Au moves 0.73 Å relative to those neighbours.", "The following capture's numbers are only for information, and aren't settled, since the energy of one of its two charges isn't. At a charge of 0 the defect can capture a hole from the valence-band top, which frees 1.37 eV. The atoms then move, by 10.2 amu^½ Å in mass-weighted distance, and give 0.41 eV to phonons, so the emission peaks at 0.96 eV. Of that relaxation, 0.05 eV is the correction for the cell's size, mostly for the ions' polarisation beyond it. The motion and its forces are only those within the cell. By the forces that set off that motion, the phonons' mean energy is 25 meV, and so the Huang–Rhys factor is 16. That makes the band 0.24 eV wide at half its height in the cold, and 0.36 eV at 300 K. The two states' parabolas cross 0.56 eV up, which is the classical barrier to capture without light. Any error in HSE06's gap passes into these energies.", "Where Au has a partly filled d or f shell, its levels are less sure, since r²SCAN misplaces such a shell.", "At a charge of 0 the electron is loosely trapped. In our tests such ones came out up to 1.1 eV deeper than in HSE06, so that charge's energy and levels aren't settled. That charge may be the lowest in mid-gap, so the energy there isn't settled.", "These numbers aren't settled, and are only for information. The charges that came out stable are +1, 0 and −1. With the Fermi level at the valence-band top, the formation energy came out at 2.49 eV at a charge of 0. A localised carrier's energy is from an orbital of the distorted cell without it, and moves with its band edge from r²SCAN to HSE06. Counted from the valence-band top, the runs put the level (+1/0) at 1.37 eV and the level (0/−1) at 1.83 eV. In mid-gap the formation energy came out at 2.16 eV.", "With the Fermi level at the valence-band top, the formation energy is 2.16 eV at a charge of +3. By these runs that charge is never stable, and in a larger cell the defect may not keep it.", "At a charge of +2, where it isn't stable, the last carriers may be the band's own, which only so small a cell holds near the defect.", "The chemical potentials rest on energies at 0 K in r²SCAN, by our DFT code, of the elements, the host and any competing phases, each relaxed within its symmetry and searched for lower magnetic states in small cells. Those phases were picked from lists of known and predicted crystals by earlier calculations and learned potentials' estimates, so one may have been missed. Unmeasured cells that seem to be only the host with a little of the guest weren't counted."], "on HSE06": ["Our DFT code then relaxed the perfect cell and six of the defect's structures in HSE06, on the same lattice. The perfect cell's atoms hardly moved. The valence-band top is the perfect cell's highest level, moved by HSE06's step from its k-point to the true top, and the gap of 2.1 eV is HSE06's by our DFT code.", "At each structure's end our DFT code searched for a lower electronic state, with the net spin free. The atoms were held in that search, so it can miss a state that is lower only once they have moved. For the states that count it found none more than 0.03 eV lower.", "With r²SCAN, VASP also relaxed the states that are stable or nearly so in a larger supercell, of 128 atoms whose images lie 16.1 Å apart, and corrected them likewise. That changed their energies by +0.06 eV at +1, 0.00 eV at 0 and −0.13 eV at −1. HSE06 wasn't run in that cell, and its energies at those charges are given the same changes. Any other charge takes the change of the nearest one that was repeated without a trapped carrier. Where its own electron is spread and not trapped, that state takes the change of the one without it.", "As the Fermi level rises through the gap, the defect's charge goes from +1 to 0, then −1. (+1/0) lies 1.64 eV above the valence-band top and 0.45 eV below the conduction-band bottom. (0/−1) lies 1.74 eV above the valence-band top and 0.35 eV below the conduction-band bottom.", "Counting from the valence-band top, the study from r²SCAN's energies, in the same gap, has (+1/0) at 1.37 eV; (0/−1) unsettled at 1.83 eV. That study's energy at a charge of 0 isn't plain r²SCAN's, whose self-interaction tends to spread a carrier. The trapped electron's energy is taken from its orbital, as calculated in the same structure without that carrier. Not all of that study's levels are settled.", "At a charge of +1, it has 3 Al at 2.50 to 2.57 Å and 3 As at 2.54 Å. At a charge of 0, with one unpaired electron, it has 4 Al at 2.48 to 2.83 Å and 3 As at 2.66 to 2.69 Å. At a charge of −1, it has 4 Al at 2.49 Å and 6 As at 2.91 to 2.99 Å.", "The defect's own relaxation in HSE06 gained 0.02 eV at +3, 0.01 eV at +2, 0.01 eV at +1, 0.01 eV at 0 and 0.01 eV at −1. With self-interaction taken out, the study in r²SCAN traps an electron 0.72 eV from the conduction-band bottom, at a charge of 0. Methods can differ by half an eV or more on such a carrier, even on one structure.", "At a charge of 0 the defect can capture a hole from the valence-band top, which frees 1.64 eV. The atoms then move, by 10.1 amu^½ Å in mass-weighted distance, and give 0.36 eV to phonons, so the emission peaks at 1.28 eV. Of that relaxation, 0.06 eV is the correction for the cell's size, mostly for the ions' polarisation beyond it. The motion and its forces are only those within the cell. By the forces that set off that motion, the phonons' mean energy is 27 meV. That makes the band 0.23 eV wide at half its height in the cold, and 0.33 eV at 300 K. The two states' parabolas cross 1.2 eV up, which is the classical barrier to capture without light. Any error in HSE06's gap passes into these energies. Stiff modes rule the phonons' mean energy, and far softer ones the atoms' motion, so that Huang–Rhys factor can't be trusted. This isn't the light of a transition within Au's own d or f shells, which wasn't calculated. This hybrid's light, as it's calculated here, wasn't checked against measurement.", "Where Au has a partly filled d or f shell, its levels are less sure, since its starting structures and spins come from semilocal functionals, and a hybrid too can misplace such a shell.", "The charge 0 is stable by only 0.05 eV, which is within this method's error, so it may not be stable at all."], "on DD-RSH-CAM": ["Our DFT code then relaxed the perfect cell and six of the defect's structures in DD-RSH-CAM, on the same lattice. The perfect cell's atoms hardly moved. The valence-band top is the perfect cell's highest level, moved by DD-RSH-CAM's step from its k-point to the true top, and the gap of 2.2 eV is DD-RSH-CAM's by our DFT code. DD-RSH-CAM's share of exact exchange falls from 100% at short range to 12% at long range, which is the inverse of the crystal's electronic permittivity, and is half way between at 0.4 Å.", "At each structure's end our DFT code searched for a lower electronic state, with the net spin free. The atoms were held in that search, so it can miss a state that is lower only once they have moved. For the states that count it found none more than 0.03 eV lower.", "With r²SCAN, VASP also relaxed the states that are stable or nearly so in a larger supercell, of 128 atoms whose images lie 16.1 Å apart, and corrected them likewise. That changed their energies by +0.06 eV at +1, 0.00 eV at 0 and −0.13 eV at −1. DD-RSH-CAM wasn't run in that cell, and its energies at those charges are given the same changes. Any other charge takes the change of the nearest one that was repeated without a trapped carrier. Where its own electron is spread and not trapped, that state takes the change of the one without it.", "As the Fermi level rises through the gap, the defect's charge goes from +1 to 0, then −1. (+1/0) lies 1.72 eV above the valence-band top and 0.51 eV below the conduction-band bottom. (0/−1) lies 1.83 eV above the valence-band top and 0.40 eV below the conduction-band bottom.", "Counting from the valence-band top, the study from r²SCAN's energies, in HSE06's gap of 2.1 eV, has (+1/0) at 1.37 eV; (0/−1) unsettled at 1.83 eV. That puts (+1/0) 0.72 eV below HSE06's conduction-band bottom. That study's energy at a charge of 0 isn't plain r²SCAN's, whose self-interaction tends to spread a carrier. The trapped electron's energy is taken from its orbital, as calculated in the same structure without that carrier. Not all of that study's levels are settled.", "At a charge of +1, it has 3 Al at 2.51 to 2.58 Å and 3 As at 2.54 Å. At a charge of 0, with one unpaired electron, it has 4 Al at 2.49 to 2.82 Å and 3 As at 2.66 to 2.69 Å. At a charge of −1, it has 4 Al at 2.50 Å and 6 As at 2.90 to 2.99 Å.", "The defect's own relaxation in DD-RSH-CAM gained 0.01 eV at +3, 0.01 eV at +2, 0.01 eV at +1, 0.02 eV at 0 and 0.01 eV at −1. With self-interaction taken out, the study in r²SCAN traps an electron 0.72 eV from the conduction-band bottom, at a charge of 0. Methods can differ by half an eV or more on such a carrier, even on one structure.", "At a charge of 0 the defect can capture a hole from the valence-band top, which frees 1.72 eV. The atoms then move, by 10.4 amu^½ Å in mass-weighted distance, and give 0.32 eV to phonons, so the emission peaks at 1.40 eV. Of that relaxation, 0.06 eV is the correction for the cell's size, mostly for the ions' polarisation beyond it. The motion and its forces are only those within the cell. By the forces that set off that motion, the phonons' mean energy is 29 meV. That makes the band 0.23 eV wide at half its height in the cold, and 0.32 eV at 300 K. The two states' parabolas cross 1.5 eV up, which is the classical barrier to capture without light. Any error in DD-RSH-CAM's gap passes into these energies. Stiff modes rule the phonons' mean energy, and far softer ones the atoms' motion, so that Huang–Rhys factor can't be trusted. This isn't the light of a transition within Au's own d or f shells, which wasn't calculated. This hybrid's light, as it's calculated here, wasn't checked against measurement.", "Where Au has a partly filled d or f shell, its levels are less sure, since its starting structures and spins come from semilocal functionals, and a hybrid too can misplace such a shell.", "The charge 0 is stable by only 0.06 eV, which is within this method's error, so it may not be stable at all."]}, "run_times": ["HSE06 single point, with a search for lower states, in our DFT code, 2 runs (54 to 55 atoms): 62 to 132 s each on 8 vCPUs (AMD EPYC).", "HSE06 relaxation, with a search for lower states, in our DFT code, 7 runs (54 to 55 atoms): 67 to 870 s each on 8 vCPUs (AMD EPYC, Intel Xeon).", "HSE06 band edges of the host in our DFT code (2 atoms): 9 s on 16 vCPUs (Intel Xeon).", "DD-RSH-CAM single point, with a search for lower states, in our DFT code, 2 runs (54 to 55 atoms): 101 to 579 s each on 8 vCPUs (AMD EPYC, Intel Xeon).", "DD-RSH-CAM relaxation, with a search for lower states, in our DFT code, 7 runs (54 to 55 atoms): 252 to 815 s each on 8 vCPUs (AMD EPYC, Intel Xeon).", "DD-RSH-CAM band edges of the host in our DFT code (2 atoms): 17 s on 16 vCPUs (Intel Xeon).", "HSE06 single point of a reference in our DFT code (1 atoms): 9 s on 8 vCPUs (AMD EPYC).", "r²SCAN single point, with a search for lower states, in our DFT code, 4 runs (54 to 55 atoms): 33 to 131 s each on 8 vCPUs (AMD EPYC, Intel Xeon).", "r²SCAN single point of a reference in our DFT code (1 atoms): 3 s on 8 vCPUs (AMD EPYC)."]}